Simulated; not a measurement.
{"material": "amorphous Mg₅₀Si₅₀ oxide", "family": "silicate glasses and oxynitrides", "design": {"base": "Si", "second": "Mg", "second_percent": 50, "third": null, "third_percent": 0, "fourth": null, "fourth_percent": 0, "nitrogen": 0}, "nominal_atomic_percent": {"Mg": 20.0, "O": 60.0, "Si": 20.0}, "method": "One cell of this glass, which learned potentials quenched from the melt and DFT then relaxed. One cell's values scatter about the glass's. Springs kept the hot anions from pairing. So fast a quench leaves more disorder than a real glass has, and the composition may really crystallise or unmix. VASP then calculated the cells in r²SCAN+rVV10 at one k-point, without spin. A cell counts as relaxed if no force is over 0.15 eV/Å. A learned potential proposes how the ions follow a strain or a field, and directions in which it slides are pinned. That can leave one cell's modulus a fifth too high. The moduli are Voigt's averages, an upper bound. Neighbours are counted within 1.32 times the cation's usual distance to its three nearest anions, and their means are over the cations. The mean bond length averages each kind of bond's median. The formation energy is from the elements' crystals and molecules, whose runs had their own cutoff and k-meshes, with no correction. The electrons' responses are plain r²SCAN's. The spectrum is of independent electrons on a finer mesh, with the empty bands raised by HSE06's shift. Tauc's line is fitted where α is 30,000 to 200,000 per cm, and no gap is given where it ends well below the cells' lowest transitions. The index is at 633 nm, from ε∞ in a finite field, with that spectrum's dispersion.", "check_against_measurements": {"summary": "Against measurements on dense films and bulk glasses of oxides and oxynitrides, this method's mean error, and its root-mean-square error in a change, were: density 1% low and 5% (45 cases); Young's modulus 18% low and 21% (29 cases); index 1% high and 3% (34 cases); dielectric constant κ 3% low and 37% (76 cases); Tauc gap 13% low and 23% (31 cases, and 1 with no value). Over amorphous materials of all sorts, they were 1% high and 2% for 50 bond lengths, and 1% high and 13% for 53 coordination numbers. No formation energy or thermal conductivity was compared.", "properties": {"density": {"bar": "met", "least_change_taken_as_resolved": "12%"}, "Young's modulus": {"bar": "missed, with an error in a change of 21% (23% among films), against a bar of 11% and 64% for predicting no change", "least_change_taken_as_resolved": "26%"}, "refractive index": {"bar": "missed, with an error in a change of 4.1% among films, against a bar of 3.5% and 19% for predicting no change", "least_change_taken_as_resolved": "7%"}, "dielectric constant κ": {"bar": "missed, with an error in a change of 37% (45% among films), against a bar of 15% and 90% for predicting no change", "least_change_taken_as_resolved": "57%"}, "Tauc gap": {"bar": "missed, with an error in a change of 23%, against a bar of 9% and 39% for predicting no change", "least_change_taken_as_resolved": "26%"}, "mean bond length": {"bar": "missed, with an error in a change of 2.7% among films, against a bar of 2% and 22% for predicting no change", "least_change_taken_as_resolved": "4%"}, "mean coordination number": {"bar": "missed, with an error in a change of 13% (15% among films), against a bar of 10% and 69% for predicting no change", "least_change_taken_as_resolved": "17%"}}}, "atoms_in_the_cell": {"Mg": 20, "O": 60, "Si": 20}, "density_g_per_cm3": 2.68, "youngs_modulus_gpa": 96.335, "mean_coordination": 4.45, "mean_bond_length_angstrom": 1.857, "formation_energy_ev_per_atom": -2.982, "static_dielectric_constant": 6.965, "refractive_index": 1.569, "tauc_gap_ev": 5.966, "bulk_modulus_gpa": 73.858, "shear_modulus_gpa": 37.554, "electronic_dielectric_constant": 2.43, "hse06_gap_between_levels_at_gamma_ev": 5.73, "failures": [], "structure_from_the_learned_potential": {"cubic_cell_side_angstrom": 10.775, "positions_angstrom": {"Mg": [[3.362, 4.865, 4.767], [3.584, 10.125, 8.526], [8.641, 7.657, 4.498], [10.376, 9.964, 6.172], [5.487, 4.998, 9.805], [8.379, 5.023, 8.869], [7.519, 2.393, 10.018], [4.373, 4.376, 2.079], [10.748, 1.699, 4.471], [2.962, 2.568, 7.486], [8.837, 2.441, 1.894], [0.559, 6.77, 7.761], [3.42, 1.534, 2.829], [7.838, 0.551, 5.242], [8.171, 10.448, 8.517], [6.177, 8.13, 9.866], [6.776, 5.435, 3.775], [3.499, 7.29, 0.137], [0.941, 3.57, 1.816], [9.071, 4.958, 5.84]], "O": [[1.542, 0.336, 0.401], [9.07, 1.11, 3.488], [4.82, 6.101, 4.092], [5.057, 8.276, 0.773], [5.599, 2.813, 9.97], [6.346, 1.517, 4.626], [9.226, 9.541, 4.455], [4.405, 3.245, 3.869], [7.102, 10.167, 6.695], [6.084, 10.376, 1.907], [6.451, 4.793, 1.897], [8.869, 3.713, 7.423], [8.806, 5.704, 4.024], [1.189, 4.405, 0.117], [4.643, 8.739, 3.47], [6.469, 4.605, 8.183], [0.615, 8.255, 6.226], [2.848, 9.098, 10.071], [4.959, 2.885, 6.511], [1.09, 0.364, 5.358], [6.912, 7.479, 3.749], [3.869, 2.538, 1.22], [3.096, 3.057, 9.451], [1.481, 1.801, 2.743], [0.182, 10.349, 2.516], [6.852, 6.271, 10.435], [0.264, 5.315, 6.65], [10.411, 1.866, 0.995], [4.389, 5.315, 6.798], [8.744, 6.993, 6.271], [8.156, 4.113, 10.677], [8.802, 1.514, 8.784], [9.528, 6.666, 8.692], [9.423, 1.125, 6.312], [2.491, 7.336, 1.759], [4.547, 6.765, 9.077], [9.922, 3.993, 2.409], [2.245, 6.93, 4.482], [6.802, 4.6, 5.549], [2.697, 7.293, 7.094], [7.617, 1.353, 0.848], [7.182, 7.934, 8.068], [0.433, 2.67, 7.526], [9.469, 9.182, 7.782], [3.8, 5.118, 0.17], [3.903, 0.638, 10.121], [8.753, 6.175, 1.502], [3.564, 10.31, 1.762], [2.946, 0.621, 7.246], [2.413, 4.882, 2.902], [3.715, 1.037, 4.81], [2.302, 3.683, 6.035], [8.546, 9.788, 1.821], [5.497, 8.062, 5.896], [2.368, 5.459, 8.721], [5.173, 9.274, 8.264], [2.955, 9.349, 5.54], [0.238, 6.434, 2.851], [7.283, 9.868, 10.24], [10.53, 3.467, 5.077]], "Si": [[2.092, 7.988, 5.706], [3.617, 6.241, 7.904], [9.676, 5.536, 2.683], [2.513, 4.519, 10.102], [5.808, 4.366, 6.759], [1.872, 6.445, 2.887], [4.208, 2.238, 10.458], [9.555, 2.247, 7.527], [6.187, 8.91, 7.098], [2.631, 0.159, 5.718], [0.658, 0.872, 1.636], [7.541, 5.354, 0.796], [4.991, 2.19, 4.973], [0.711, 3.83, 6.313], [5.428, 7.598, 4.316], [9.42, 10.341, 3.047], [4.901, 9.296, 1.99], [7.388, 10.543, 0.934], [2.93, 10.367, 0.257], [8.782, 7.71, 7.7]]}}, "structure_relaxed_by_dft": {"cubic_cell_side_angstrom": 10.755, "positions_angstrom": {"Mg": [[3.385, 4.806, 4.798], [3.559, 10.064, 8.498], [8.631, 7.662, 4.468], [10.36, 9.963, 6.149], [5.484, 4.984, 9.794], [8.371, 5.037, 8.865], [7.47, 2.402, 9.975], [4.382, 4.364, 2.104], [10.745, 1.721, 4.416], [2.466, 2.45, 7.653], [8.816, 2.47, 1.845], [0.583, 6.776, 7.765], [3.419, 1.531, 2.849], [7.834, 0.527, 5.198], [8.119, 10.425, 8.495], [6.157, 8.106, 9.839], [6.783, 5.429, 3.768], [3.494, 7.264, 0.132], [0.977, 3.587, 1.844], [9.016, 4.985, 5.83]], "O": [[1.56, 0.38, 0.355], [9.08, 1.124, 3.445], [4.817, 6.057, 4.062], [5.048, 8.248, 0.766], [5.56, 2.83, 9.952], [6.351, 1.473, 4.546], [9.222, 9.541, 4.426], [4.404, 3.225, 3.87], [7.093, 10.125, 6.647], [6.042, 10.366, 1.893], [6.462, 4.782, 1.903], [8.865, 3.73, 7.408], [8.802, 5.71, 4.009], [1.18, 4.448, 0.155], [4.625, 8.715, 3.472], [6.485, 4.6, 8.188], [0.626, 8.268, 6.227], [2.819, 9.056, 10.047], [5.081, 2.878, 6.468], [1.09, 0.38, 5.312], [6.9, 7.472, 3.726], [3.855, 2.524, 1.239], [3.021, 3.017, 9.492], [1.469, 1.799, 2.729], [0.189, 10.319, 2.451], [6.859, 6.262, 10.413], [0.266, 5.343, 6.631], [10.383, 1.872, 0.954], [4.406, 5.293, 6.775], [8.749, 7.021, 6.247], [8.152, 4.095, 10.666], [8.744, 1.513, 8.746], [9.531, 6.672, 8.676], [9.406, 1.136, 6.28], [2.529, 7.307, 1.771], [4.554, 6.74, 9.067], [9.927, 3.98, 2.416], [2.26, 6.911, 4.493], [6.856, 4.66, 5.559], [2.694, 7.267, 7.094], [7.584, 1.364, 0.829], [7.181, 7.919, 8.052], [0.422, 2.676, 7.522], [9.458, 9.2, 7.777], [3.811, 5.097, 0.185], [3.921, 0.612, 10.106], [8.769, 6.167, 1.49], [3.525, 10.266, 1.765], [2.858, 0.593, 7.268], [2.414, 4.85, 2.925], [3.725, 1.031, 4.83], [2.289, 3.641, 6.071], [8.508, 9.774, 1.807], [5.477, 8.001, 5.887], [2.385, 5.427, 8.714], [5.165, 9.251, 8.236], [2.969, 9.334, 5.542], [0.264, 6.428, 2.857], [7.244, 9.852, 10.211], [10.485, 3.473, 5.062]], "Si": [[2.101, 7.976, 5.707], [3.631, 6.211, 7.884], [9.686, 5.528, 2.68], [2.508, 4.515, 10.114], [5.842, 4.353, 6.75], [1.899, 6.425, 2.903], [4.185, 2.218, 10.453], [9.507, 2.248, 7.499], [6.173, 8.87, 7.067], [2.625, 0.161, 5.712], [0.658, 0.882, 1.593], [7.548, 5.351, 0.798], [5.022, 2.173, 4.969], [0.694, 3.864, 6.274], [5.413, 7.562, 4.299], [9.415, 10.33, 3.007], [4.873, 9.267, 1.987], [7.348, 10.533, 0.925], [2.921, 10.334, 0.248], [8.786, 7.721, 7.685]]}}, "run_times": ["melt and quench on the learned potential PET-MAD-S 1.6, 6 runs (100 atoms): 4,687 to 4,947 s each on 4 vCPUs (AMD EPYC).", "r²SCAN+rVV10 relaxation in VASP, 6 runs (100 atoms): 198 to 355 s each on 16 vCPUs (AMD EPYC, Intel Xeon).", "r²SCAN response to a field in VASP, 4 runs (100 atoms): 458 to 1,205 s each on 16 vCPUs (AMD EPYC, Intel Xeon).", "r²SCAN+rVV10 force constants in VASP, 4 runs (100 atoms): 346 to 596 s each on 16 vCPUs (AMD EPYC, Intel Xeon).", "r²SCAN+rVV10 elastic constants in VASP, 6 runs (100 atoms): 401 to 882 s each on 16 vCPUs (AMD EPYC, Intel Xeon).", "HSE06 levels in VASP, 4 runs (100 atoms): 88 to 197 s each on 16 vCPUs (AMD EPYC, Intel Xeon).", "r²SCAN optical spectrum in VASP, 4 runs (100 atoms): 349 to 568 s each on 16 vCPUs (AMD EPYC, Intel Xeon)."]}